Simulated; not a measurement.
{"formula": "SrPd4Bi2", "space_group": "P4_2/mnm", "property": "electric field gradients and quadrupole couplings", "method": {"name": "r²SCAN", "program": "our DFT code", "known_error": "In our tests on 74 crystals, 83 quadrupole couplings of various elements lay typically 10% from the measured ones, and within 25% four times in five, though small ones can be far off."}, "notes": ["The gradients are for atoms at rest. Vzz is the tensor's principal value of largest size. A coupling is the size of eQVzz/h, for the isotope's tabulated quadrupole moment Q (Stone, IAEA, INDC(NDS)-0833, 2021, and for Bi arXiv:2503.19488). The gradients are calculated with harder PAW data than usual, which can change the gradients at elements other than Bi by about a tenth.", "Spin–orbit coupling is left out, which can move the gradients at and beside Bi. In our tests it moved some heavy elements' by next to nothing, and Bi's in Bi₂Se₃ by over half.", "The gradient at Pd is what is left of large parts that cancel. In our repeats of gradients over 0.3 × 10²¹ V/m² that passed our other checks, our DFT code's and VASP's sizes differed by over a quarter at 3 of 36 sites of Pd and 12 of 55 of Pt."], "caution": "Some of these results are doubtful; see the notes after them.", "structure": {"cell": {"a": 8.326, "c": 4.332}, "sites": [["Sr", "2a", 0, 0, 0], ["Pd", "8i", 0.1422, 0.5918, 0], ["Bi", "4f", 0.2823, 0.2823, 0]], "relaxed_in": "r²SCAN", "starting_structure": "a calculated one from the Alexandria database"}, "values": {"sites": {"Sr": {"Vzz_1e21_V_per_m2": 1.53, "asymmetry": 0.91, "isotope": "87Sr", "quadrupole_coupling_size_MHz": 11.3, "highest_NQR_line_MHz": 1.74}, "Pd": {"Vzz_1e21_V_per_m2": -1.95, "asymmetry": 0.31, "isotope": "105Pd", "quadrupole_coupling_size_MHz": 31.1, "highest_NQR_line_MHz": 9.16}, "Bi": {"Vzz_1e21_V_per_m2": -31.8, "asymmetry": 0.98, "isotope": "209Bi", "quadrupole_coupling_size_MHz": 325, "highest_NQR_line_MHz": 49.6}}}, "ground_state": {"method": "r²SCAN", "program": "our DFT code", "energy_above_hull_meV_per_atom": 37, "magnetic_order": "none"}, "notes_on_the_results": {"notes": ["By Löwdin's projections, Bi's p orbital along the axis of Vzz holds 1.24 electrons, and the two across it 1.08 each on average. These counts move charge from anions to cations, so they compare only between sites with like neighbours, and to about 0.03 electron. In our tests an imbalance of under 0.2 electron followed the gradient poorly.", "At Sr and Pd, a coarser mesh of k-points may change the gradient by up to a quarter, or by 0.04 × 10²¹ V/m² where it is small.", "Where the asymmetry is near 1, Vzz's sign and axis say little.", "The remaining notes are on the crystal's structure and ground state.", "Another structure of this formula, one built by analogy with a form of BaPd₄Bi₂, in space group I4/mcm, lies 31 meV per atom below the crystal."]}, "run_times": {"this_property": ["Our DFT code, r²SCAN single point with electric field gradients (14 atoms, 648 k-points, 800 eV cutoff): 57 s on 16 vCPUs (Intel Xeon).", "Our DFT code, r²SCAN single point with electric field gradients (14 atoms, 300 k-points, 800 eV cutoff): 1.9 min on 4 vCPUs (Intel Xeon).", "Our DFT code, r²SCAN single point (14 atoms, 300 k-points): 63 s on 4 vCPUs (Intel Xeon).", "Together these used 27 vCPU-minutes."]}}